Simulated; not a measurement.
{"formula": "Ca2(SO3)(SO4)", "space_group": "P-1", "property": "effective masses", "method": {"name": "r²SCAN without spin–orbit coupling or phonons, as the bare bands' conductivity masses, averaged over each edge's carriers at 300 K", "program": "The DFT code and BoltzTraP2 26.3.1", "known_error": "We have no test on bands as narrow as its holes', whose masses depend strongly on the functional, and whose real carriers often hop as small polarons, while in our tests the electrons' masses of 12 semiconductors were 8% off HSE06's."}, "notes": ["A carrier's mass is the harmonic mean over directions.", "The distance to the next band is the least at one k-point, among the states within 0.1 eV of the edge.", "Coordinates of k are in the reciprocal axes of the conventional cell.", "The remaining notes are on the crystal's structure and ground state.", "The gap in r²SCAN is typically 20 to 30% too narrow, by our tests."], "caution": "Some of these results are doubtful; see the notes after them.", "values": {"electron_mass_mₑ": 2.1, "electron_masses_by_direction_mₑ": {"at 27° from [111]": 1.5, "at 27° from [10−1]": 1.9, "at 10° from [1−11]": 4.1}, "electron_density_of_states_mass_mₑ": 3.1, "effective_density_of_conduction_states_at_300_K_per_cm3": 1.4e+20, "conduction_bottom_at": "near k = (0.38, −0.36, 0.31)", "distance_to_the_next_conduction_band_eV": 0.16, "hole_mass_mₑ": 6.2, "hole_masses_by_direction_mₑ": {"at 17° from [110]": 2.9, "at 15° from [1−11]": 11, "at 16° from [011]": 18}, "hole_density_of_states_mass_mₑ": 6.4, "effective_density_of_valence_states_at_300_K_per_cm3": 4.1e+20, "valence_top_at": "zone-boundary point k = (0.5, 0, 0)", "distance_to_the_next_valence_band_eV": 0.06}, "structure": {"cell": {"a": 5.209, "b": 6.384, "c": 9.373, "alpha": 106.23, "beta": 96.15, "gamma": 102.79}, "sites": [["Ca", "2i", 0.16, 0.283, 0.4859], ["Ca", "2i", 0.1777, 0.2733, 0.9515], ["S", "2i", 0.3313, 0.773, 0.8159], ["S", "2i", 0.3492, 0.7367, 0.3063], ["O", "2i", 0.1266, 0.8808, 0.897], ["O", "2i", 0.1614, 0.6211, 0.6618], ["O", "2i", 0.181, 0.6123, 0.1568], ["O", "2i", 0.2103, 0.9045, 0.3854], ["O", "2i", 0.3786, 0.5841, 0.3972], ["O", "2i", 0.3948, 0.6117, 0.8994], ["O", "2i", 0.3761, 0.1563, 0.7067]], "relaxed_in": "r²SCAN", "starting_structure": "a calculated one from the Alexandria database"}, "ground_state": {"method": "r²SCAN", "program": "dft", "energy_above_hull_meV_per_atom": 96, "magnetic_order": "none"}, "notes_on_the_results": {"notes": ["HSE06 puts the conduction bottom at Γ, so the electrons' masses may differ from these."]}, "run_times": {"this_property": ["r²SCAN single point with band energies, 5 runs (22 atoms, 40 k-points): from 16 s (bands at 98 k-points) to 23 s (bands at 320 k-points) on 16 vCPUs (AMD EPYC), summing to 94 s.", "r²SCAN single point with band energies (22 atoms, 40 k-points, bands at 1 k-point): 12 s on 4 vCPUs (AMD EPYC).", "BoltzTraP2, band interpolation and Boltzmann transport (22 atoms, 5 bands, 629 irreducible k-points): 10 s on 4 vCPUs (AMD EPYC).", "Together these used 27 vCPU-minutes."]}}